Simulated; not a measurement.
{"material": "amorphous Ti₀.₆La₀.₄O₁.₁N₀.₄₇ on GaN", "family": "amorphous insulators on GaN and silicon carbide", "design": {"channel": "GaN", "host": "Ti", "guest": "La", "share": 0.4, "nitrogen": 0.3}, "what": "one periodic stack of amorphous Ti₀.₆La₀.₄O₁.₁N₀.₄₇ and GaN(0001), with two interfaces", "formula": "Ga120La17Ti26H18N143O52", "method": "Quenched from the melt with the learned potential PET-MAD, and partly relaxed in r²SCAN with the channel's inner planes held. The barriers use this stack's line-up, HSE06 edges for the channel, and dielectric-dependent PBE0 edges for the vibrating glass. The channel is two mirrored halves, whose backs are capped with hydrogen and face each other across a gap.", "check_against_measurements": {"summary": "Barriers for holes were compared with 18 photoemission values from three groups, mostly of simple oxides on GaN. A change of insulator within one group's values was 0.63 eV off, against 1.03 eV for predicting no change, but among the metal oxides alone it was hardly better than predicting no change. Barriers for electrons failed the same check (1.6 eV off, no better than no change), and oxynitrides, the interface's own dipole and the other properties are unchecked.", "properties": {"barrier for holes": {"bar": "missed, with an error in a change of 0.63 eV, where 0.5 was allowed and predicting no change gives 1.03", "least_change_taken_as_resolved": "0.65 eV"}}, "failed": {"barrier for electrons": "an error in a change of 1.63 eV, against a bar of 0.50 and 1.60 for predicting no change"}}, "known_limit": "Against 12 measured cases on GaN and SiC, ten of this method's conduction edges were within about 0.8 eV, as often high as low. MgO's was about 3 eV too low, and that of an oxide of Al and Ti 1.5 eV too high. So a change in the barrier for electrons between insulators was no better than predicting none.", "caveats": ["By our own rule, a cell is partly crystallised if its cations' strongest Bragg peak is over half a perfect crystal's. Glassy ones have 0.15 to 0.4 of it, and some lie between.", "The hybrid's gaps of these glasses can miss those of real films by about 2 eV either way. Silica's is 9.9 eV against a measured 8.9 (Afanas'ev and Stesmans, 2000), and MgO's barriers on GaN are 2.3 eV for holes and 0.1 for electrons, against a measured 1.2 and 2.8 (Supardan and colleagues, 2019)."], "against_photoemission": "This very pair wasn't compared. In the check's TiO₂ on GaN, the insulator's conduction edge over the channel's valence edge is 0.53 eV above one group's measured value, and the barrier for holes is 0.34 eV above one group's measured value. Nitrogen moves the valence edge, and this design may miss by another amount.", "quench_ps": 13.8, "partly_crystallised": false, "strongest_bragg_peak_of_the_cations": 0.168, "barriers_ev": {"electrons": 1.397, "holes": -0.826}, "r2scan_gap_at_one_k_point_ev": 1.185, "largest_force_left_ev_angstrom": 0.105, "structure_from_learned_potential": {"lattice_angstrom": [[9.567, 5.524, 0.0], [-9.567, 5.524, 0.0], [0.0, 0.0, 46.151]], "sites_fractional": [["Ga", 0.9966, 0.5043, 0.6087], ["Ga", 0.1679, 0.8375, 0.6062], ["Ga", 0.0077, 0.0081, 0.6131], ["Ga", 0.1649, 0.3356, 0.6084], ["Ga", 0.332, 0.6672, 0.6053], ["Ga", 0.3344, 0.1672, 0.6078], ["Ga", 0.4984, 0.4979, 0.6061], ["Ga", 0.6629, 0.8335, 0.611], ["Ga", 0.5091, 0.0081, 0.6086], ["Ga", 0.6705, 0.3381, 0.6086], ["Ga", 0.8309, 0.6704, 0.6049], ["Ga", 0.8366, 0.1697, 0.599], ["N", 0.1644, 0.6688, 0.5932], ["N", 0.3384, 0.0015, 0.5942], ["N", 0.1673, 0.1695, 0.5948], ["N", 0.3323, 0.4994, 0.5935], ["N", 0.501, 0.8363, 0.5944], ["N", 0.5012, 0.3323, 0.5932], ["N", 0.6631, 0.6697, 0.5938], ["N", 0.8362, 0.9999, 0.5966], ["N", 0.6705, 0.1723, 0.5926], ["N", 0.8329, 0.5033, 0.5932], ["N", 0.001, 0.842, 0.5943], ["N", 0.0002, 0.3402, 0.5926], ["Ga", 0.1659, 0.6668, 0.5512], ["Ga", 0.3343, 0.0003, 0.5517], ["Ga", 0.1664, 0.1665, 0.5523], ["Ga", 0.3332, 0.4994, 0.5513], ["Ga", 0.5007, 0.8341, 0.552], ["Ga", 0.5001, 0.3328, 0.5514], ["Ga", 0.6656, 0.667, 0.5515], ["Ga", 0.8341, 0.9969, 0.5519], ["Ga", 0.6649, 0.1674, 0.5504], ["Ga", 0.8333, 0.4997, 0.5513], ["Ga", 0.0006, 0.8354, 0.5518], ["Ga", 0.0024, 0.3366, 0.5504], ["N", 0.0, 0.5, 0.5378], ["N", 0.1667, 0.8333, 0.5378], ["N", 0.0, 0.0, 0.5378], ["N", 0.1667, 0.3333, 0.5378], ["N", 0.3333, 0.6667, 0.5378], ["N", 0.3333, 0.1667, 0.5378], ["N", 0.5, 0.5, 0.5378], ["N", 0.6667, 0.8333, 0.5378], ["N", 0.5, 0.0, 0.5378], ["N", 0.6667, 0.3333, 0.5378], ["N", 0.8333, 0.6667, 0.5378], ["N", 0.8333, 0.1667, 0.5378], ["Ga", 0.0, 0.5, 0.4954], ["Ga", 0.1667, 0.8333, 0.4954], ["Ga", 0.0, 0.0, 0.4954], ["Ga", 0.1667, 0.3333, 0.4954], ["Ga", 0.3333, 0.6667, 0.4954], ["Ga", 0.3333, 0.1667, 0.4954], ["Ga", 0.5, 0.5, 0.4954], ["Ga", 0.6667, 0.8333, 0.4954], ["Ga", 0.5, 0.0, 0.4954], ["Ga", 0.6667, 0.3333, 0.4954], ["Ga", 0.8333, 0.6667, 0.4954], ["Ga", 0.8333, 0.1667, 0.4954], ["N", 0.1667, 0.6667, 0.4815], ["N", 0.3333, 1.0, 0.4815], ["N", 0.1667, 0.1667, 0.4815], ["N", 0.3333, 0.5, 0.4815], ["N", 0.5, 0.8333, 0.4815], ["N", 0.5, 0.3333, 0.4815], ["N", 0.6667, 0.6667, 0.4815], ["N", 0.8333, 1.0, 0.4815], ["N", 0.6667, 0.1667, 0.4815], ["N", 0.8333, 0.5, 0.4815], ["N", 0.0, 0.8333, 0.4815], ["N", 1.0, 0.3333, 0.4815], ["Ga", 0.1667, 0.6667, 0.4391], ["Ga", 0.3333, 1.0, 0.4391], ["Ga", 0.1667, 0.1667, 0.4391], ["Ga", 0.3333, 0.5, 0.4391], ["Ga", 0.5, 0.8333, 0.4391], ["Ga", 0.5, 0.3333, 0.4391], ["Ga", 0.6667, 0.6667, 0.4391], ["Ga", 0.8333, 1.0, 0.4391], ["Ga", 0.6667, 0.1667, 0.4391], ["Ga", 0.8333, 0.5, 0.4391], ["Ga", 0.0, 0.8333, 0.4391], ["Ga", 1.0, 0.3333, 0.4391], ["N", 0.0, 0.5, 0.4253], ["N", 0.1667, 0.8333, 0.4253], ["N", 0.0, 0.0, 0.4253], ["N", 0.1667, 0.3333, 0.4253], ["N", 0.3333, 0.6667, 0.4253], ["N", 0.3333, 0.1667, 0.4253], ["N", 0.5, 0.5, 0.4253], ["N", 0.6667, 0.8333, 0.4253], ["N", 0.5, 0.0, 0.4253], ["N", 0.6667, 0.3333, 0.4253], ["N", 0.8333, 0.6667, 0.4253], ["N", 0.8333, 0.1667, 0.4253], ["Ga", 0.0, 0.5, 0.3828], ["Ga", 0.1667, 0.8333, 0.3828], ["Ga", 0.0, 0.0, 0.3828], ["Ga", 0.1667, 0.3333, 0.3828], ["Ga", 0.3333, 0.6667, 0.3828], ["Ga", 0.3333, 0.1667, 0.3828], ["Ga", 0.5, 0.5, 0.3828], ["Ga", 0.6667, 0.8333, 0.3828], ["Ga", 0.5, 0.0, 0.3828], ["Ga", 0.6667, 0.3333, 0.3828], ["Ga", 0.8333, 0.6667, 0.3828], ["Ga", 0.8333, 0.1667, 0.3828], ["N", 0.1667, 0.6667, 0.369], ["N", 0.3333, 1.0, 0.369], ["N", 0.1667, 0.1667, 0.369], ["N", 0.3333, 0.5, 0.369], ["N", 0.5, 0.8333, 0.369], ["N", 0.5, 0.3333, 0.369], ["N", 0.6667, 0.6667, 0.369], ["N", 0.8333, 1.0, 0.369], ["N", 0.6667, 0.1667, 0.369], ["N", 0.8333, 0.5, 0.369], ["N", 0.0, 0.8333, 0.369], ["N", 1.0, 0.3333, 0.369], ["H", 0.3333, 1.0, 0.3469], ["H", 0.1667, 0.1667, 0.3469], ["H", 0.3333, 0.5, 0.3469], ["H", 0.5, 0.8333, 0.3469], ["H", 0.6667, 0.6667, 0.3469], ["H", 0.6667, 0.1667, 0.3469], ["H", 0.8333, 0.5, 0.3469], ["H", 0.0, 0.8333, 0.3469], ["H", 1.0, 0.3333, 0.3469], ["Ga", 0.0009, 0.4982, 0.0043], ["Ga", 0.166, 0.829, 0.0029], ["Ga", 0.0031, 0.0001, 0.0011], ["Ga", 0.1678, 0.335, 0.9962], ["Ga", 0.3349, 0.6657, 0.9982], ["Ga", 0.3323, 0.1631, 0.9994], ["Ga", 0.5014, 0.5006, 0.9972], ["Ga", 0.6684, 0.8313, 0.0], ["Ga", 0.5007, 0.9994, 0.0028], ["Ga", 0.6673, 0.334, 0.0082], ["Ga", 0.8316, 0.6679, 0.0022], ["Ga", 0.8357, 0.164, 0.0006], ["N", 0.1701, 0.6652, 0.0146], ["N", 0.3323, 0.998, 0.0146], ["N", 0.1699, 0.1707, 0.013], ["N", 0.3343, 0.4991, 0.0122], ["N", 0.5014, 0.8311, 0.0141], ["N", 0.4979, 0.3311, 0.013], ["N", 0.6649, 0.6645, 0.0145], ["N", 0.8345, 0.9982, 0.0145], ["N", 0.6708, 0.1681, 0.0146], ["N", 0.8331, 0.5012, 0.0156], ["N", 0.0002, 0.8318, 0.0152], ["N", 0.0012, 0.3307, 0.0139], ["Ga", 0.1689, 0.6673, 0.0571], ["Ga", 0.3331, 0.0003, 0.0569], ["Ga", 0.1671, 0.1682, 0.0557], ["Ga", 0.3331, 0.4998, 0.055], ["Ga", 0.5, 0.8317, 0.0564], ["Ga", 0.4973, 0.3336, 0.0567], ["Ga", 0.6656, 0.6663, 0.0565], ["Ga", 0.8332, 0.999, 0.0566], ["Ga", 0.6677, 0.1654, 0.0577], ["Ga", 0.8345, 0.5018, 0.0582], ["Ga", 0.0, 0.8337, 0.0572], ["Ga", 0.0011, 0.3319, 0.0564], ["N", 0.0, 0.5, 0.0701], ["N", 0.1667, 0.8333, 0.0701], ["N", 0.0, 0.0, 0.0701], ["N", 0.1667, 0.3333, 0.0701], ["N", 0.3333, 0.6667, 0.0701], ["N", 0.3333, 0.1667, 0.0701], ["N", 0.5, 0.5, 0.0701], ["N", 0.6667, 0.8333, 0.0701], ["N", 0.5, 0.0, 0.0701], ["N", 0.6667, 0.3333, 0.0701], ["N", 0.8333, 0.6667, 0.0701], ["N", 0.8333, 0.1667, 0.0701], ["Ga", 0.0, 0.5, 0.1125], ["Ga", 0.1667, 0.8333, 0.1125], ["Ga", 0.0, 0.0, 0.1125], ["Ga", 0.1667, 0.3333, 0.1125], ["Ga", 0.3333, 0.6667, 0.1125], ["Ga", 0.3333, 0.1667, 0.1125], ["Ga", 0.5, 0.5, 0.1125], ["Ga", 0.6667, 0.8333, 0.1125], ["Ga", 0.5, 0.0, 0.1125], ["Ga", 0.6667, 0.3333, 0.1125], ["Ga", 0.8333, 0.6667, 0.1125], ["Ga", 0.8333, 0.1667, 0.1125], ["N", 0.1667, 0.6667, 0.1264], ["N", 0.3333, 1.0, 0.1264], ["N", 0.1667, 0.1667, 0.1264], ["N", 0.3333, 0.5, 0.1264], ["N", 0.5, 0.8333, 0.1264], ["N", 0.5, 0.3333, 0.1264], ["N", 0.6667, 0.6667, 0.1264], ["N", 0.8333, 1.0, 0.1264], ["N", 0.6667, 0.1667, 0.1264], ["N", 0.8333, 0.5, 0.1264], ["N", 0.0, 0.8333, 0.1264], ["N", 1.0, 0.3333, 0.1264], ["Ga", 0.1667, 0.6667, 0.1688], ["Ga", 0.3333, 1.0, 0.1688], ["Ga", 0.1667, 0.1667, 0.1688], ["Ga", 0.3333, 0.5, 0.1688], ["Ga", 0.5, 0.8333, 0.1688], ["Ga", 0.5, 0.3333, 0.1688], ["Ga", 0.6667, 0.6667, 0.1688], ["Ga", 0.8333, 1.0, 0.1688], ["Ga", 0.6667, 0.1667, 0.1688], ["Ga", 0.8333, 0.5, 0.1688], ["Ga", 0.0, 0.8333, 0.1688], ["Ga", 1.0, 0.3333, 0.1688], ["N", 0.0, 0.5, 0.1827], ["N", 0.1667, 0.8333, 0.1827], ["N", 0.0, 0.0, 0.1827], ["N", 0.1667, 0.3333, 0.1827], ["N", 0.3333, 0.6667, 0.1827], ["N", 0.3333, 0.1667, 0.1827], ["N", 0.5, 0.5, 0.1827], ["N", 0.6667, 0.8333, 0.1827], ["N", 0.5, 0.0, 0.1827], ["N", 0.6667, 0.3333, 0.1827], ["N", 0.8333, 0.6667, 0.1827], ["N", 0.8333, 0.1667, 0.1827], ["Ga", 0.0, 0.5, 0.2251], ["Ga", 0.1667, 0.8333, 0.2251], ["Ga", 0.0, 0.0, 0.2251], ["Ga", 0.1667, 0.3333, 0.2251], ["Ga", 0.3333, 0.6667, 0.2251], ["Ga", 0.3333, 0.1667, 0.2251], ["Ga", 0.5, 0.5, 0.2251], ["Ga", 0.6667, 0.8333, 0.2251], ["Ga", 0.5, 0.0, 0.2251], ["Ga", 0.6667, 0.3333, 0.2251], ["Ga", 0.8333, 0.6667, 0.2251], ["Ga", 0.8333, 0.1667, 0.2251], ["N", 0.1667, 0.6667, 0.239], ["N", 0.3333, 1.0, 0.239], ["N", 0.1667, 0.1667, 0.239], ["N", 0.3333, 0.5, 0.239], ["N", 0.5, 0.8333, 0.239], ["N", 0.5, 0.3333, 0.239], ["N", 0.6667, 0.6667, 0.239], ["N", 0.8333, 1.0, 0.239], ["N", 0.6667, 0.1667, 0.239], ["N", 0.8333, 0.5, 0.239], ["N", 0.0, 0.8333, 0.239], ["N", 1.0, 0.3333, 0.239], ["H", 0.3333, 1.0, 0.2611], ["H", 0.1667, 0.1667, 0.2611], ["H", 0.3333, 0.5, 0.2611], ["H", 0.5, 0.8333, 0.2611], ["H", 0.6667, 0.6667, 0.2611], ["H", 0.6667, 0.1667, 0.2611], ["H", 0.8333, 0.5, 0.2611], ["H", 0.0, 0.8333, 0.2611], ["H", 1.0, 0.3333, 0.2611], ["La", 0.5195, 0.1612, 0.9206], ["Ti", 0.5503, 0.8736, 0.7365], ["O", 0.962, 0.1221, 0.7559], ["Ti", 0.2094, 0.0224, 0.6725], ["N", 0.4554, 0.9537, 0.7527], ["N", 0.0084, 0.9919, 0.9598], ["N", 0.0658, 0.4198, 0.761], ["N", 0.0606, 0.3466, 0.8218], ["Ti", 0.9857, 0.6873, 0.6621], ["Ti", 0.5032, 0.491, 0.8237], ["O", 0.2099, 0.6584, 0.8089], ["O", 0.5539, 0.6699, 0.9097], ["O", 0.0792, 0.731, 0.8564], ["N", 0.6686, 0.329, 0.6493], ["O", 0.2142, 0.5372, 0.8834], ["O", 0.8332, 0.6768, 0.645], ["La", 0.2532, 0.7632, 0.8906], ["O", 0.2955, 0.9524, 0.6963], ["O", 0.9638, 0.8663, 0.7534], ["O", 0.8073, 0.2259, 0.7747], ["La", 0.9899, 0.9046, 0.8694], ["O", 0.4832, 0.1152, 0.8068], ["N", 0.4871, 0.9147, 0.9108], ["Ti", 0.3324, 0.27, 0.8657], ["Ti", 0.5068, 0.853, 0.9455], ["O", 0.3837, 0.5507, 0.8084], ["O", 0.5255, 0.348, 0.7017], ["O", 0.9373, 0.0602, 0.8442], ["O", 0.9544, 0.7299, 0.6972], ["N", 0.6781, 0.8339, 0.9579], ["Ti", 0.6315, 0.1709, 0.8316], ["N", 0.119, 0.3372, 0.6473], ["Ti", 0.6369, 0.6183, 0.8752], ["O", 0.2353, 0.9021, 0.8015], ["Ti", 0.3156, 0.58, 0.8473], ["La", 0.594, 0.2014, 0.751], ["O", 0.3238, 0.1278, 0.9594], ["N", 0.7821, 0.3529, 0.8253], ["O", 0.6923, 0.4201, 0.772], ["N", 0.4062, 0.4644, 0.7461], ["O", 0.2771, 0.3939, 0.6967], ["La", 0.6374, 0.6505, 0.678], ["N", 0.386, 0.2996, 0.8211], ["O", 0.1666, 0.2607, 0.8792], ["O", 0.1613, 0.3531, 0.9566], ["O", 0.6669, 0.0123, 0.7099], ["Ti", 0.929, 0.2647, 0.7406], ["N", 0.5247, 0.5083, 0.957], ["La", 0.8768, 0.5913, 0.7399], ["O", 0.3393, 0.6684, 0.7565], ["Ti", 0.2956, 0.0955, 0.8151], ["O", 0.9051, 0.2751, 0.879], ["O", 0.7061, 0.6564, 0.7295], ["O", 0.6025, 0.1687, 0.8698], ["O", 0.9862, 0.5089, 0.9647], ["Ti", 0.9311, 0.3721, 0.7997], ["O", 0.0416, 0.0362, 0.6539], ["O", 0.5179, 0.0082, 0.9636], ["Ti", 0.1596, 0.9833, 0.945], ["Ti", 0.8512, 0.994, 0.9451], ["Ti", 0.0176, 0.2419, 0.8559], ["O", 0.1373, 0.8116, 0.9614], ["O", 0.6496, 0.8181, 0.6504], ["Ti", 0.0791, 0.7447, 0.8176], ["Ti", 0.587, 0.6385, 0.7585], ["O", 0.654, 0.6086, 0.793], ["O", 0.1938, 0.5867, 0.6999], ["N", 0.4358, 0.5046, 0.8615], ["N", 0.0002, 0.5264, 0.6505], ["N", 0.1798, 0.1174, 0.7051], ["O", 0.2422, 0.0685, 0.8527], ["O", 0.1156, 0.7131, 0.7474], ["O", 0.1546, 0.935, 0.9084], ["O", 0.5014, 0.4733, 0.6462], ["La", 0.9704, 0.342, 0.9277], ["O", 0.8618, 0.9987, 0.9071], ["La", 0.2177, 0.3234, 0.785], ["Ti", 0.1157, 0.2273, 0.6795], ["O", 0.9614, 0.818, 0.8201], ["La", 0.7704, 0.2074, 0.6753], ["La", 0.4448, 0.8571, 0.8014], ["O", 0.3479, 0.6929, 0.9579], ["Ti", 0.3296, 0.5623, 0.722], ["N", 0.4284, 0.2974, 0.8981], ["La", 0.8824, 0.9463, 0.7946], ["Ti", 0.9803, 0.646, 0.9456], ["Ti", 0.7634, 0.504, 0.8068], ["La", 0.6534, 0.9431, 0.8743], ["O", 0.1544, 0.091, 0.7938], ["N", 0.6809, 0.5227, 0.8449], ["N", 0.4133, 0.765, 0.853], ["Ti", 0.1633, 0.6125, 0.7702], ["O", 0.8084, 0.3236, 0.7208], ["O", 0.7511, 0.6096, 0.9049], ["N", 0.3429, 0.1579, 0.6489], ["O", 0.6619, 0.0257, 0.8265], ["O", 0.1484, 0.8409, 0.6472], ["Ti", 0.6646, 0.654, 0.939], ["La", 0.4184, 0.85, 0.676], ["Ti", 0.5093, 0.3179, 0.6615], ["O", 0.7491, 0.324, 0.9228], ["O", 0.3101, 0.652, 0.6453], ["La", 0.8008, 0.437, 0.8779], ["O", 0.8322, 0.6598, 0.9613], ["N", 0.9529, 0.573, 0.7948], ["Ti", 0.3621, 0.3058, 0.7213], ["N", 0.9673, 0.2068, 0.7009], ["O", 0.561, 0.0279, 0.6471], ["N", 0.4886, 0.7114, 0.7083], ["O", 0.3735, 0.1993, 0.7509], ["O", 0.0082, 0.5952, 0.9113], ["La", 0.2137, 0.9562, 0.7453], ["Ti", 0.1534, 0.5102, 0.6637], ["La", 0.3407, 0.4497, 0.9194], ["O", 0.7332, 0.7908, 0.8605], ["O", 0.8465, 0.1492, 0.9604], ["N", 0.6437, 0.8323, 0.7654], ["La", 0.9023, 0.9628, 0.7183]]}, "structure_after_r2scan": {"lattice_angstrom": [[9.567, 5.524, 0.0], [-9.567, 5.524, 0.0], [0.0, 0.0, 46.151]], "sites_fractional": [["Ga", 0.9958, 0.5035, 0.6088], ["Ga", 0.1662, 0.8357, 0.6064], ["Ga", 0.0062, 0.0058, 0.6125], ["Ga", 0.1636, 0.3343, 0.6084], ["Ga", 0.3312, 0.6666, 0.6056], ["Ga", 0.333, 0.166, 0.6081], ["Ga", 0.4979, 0.4977, 0.6068], ["Ga", 0.6635, 0.8334, 0.6108], ["Ga", 0.5063, 0.0051, 0.6097], ["Ga", 0.6687, 0.3367, 0.6092], ["Ga", 0.8292, 0.6685, 0.6047], ["Ga", 0.8363, 0.1693, 0.5995], ["N", 0.1637, 0.6679, 0.5932], ["N", 0.3367, 0.0002, 0.5944], ["N", 0.1663, 0.1683, 0.5945], ["N", 0.3319, 0.4991, 0.5936], ["N", 0.5005, 0.8355, 0.5945], ["N", 0.4999, 0.332, 0.5934], ["N", 0.662, 0.6685, 0.5936], ["N", 0.836, 0.9998, 0.596], ["N", 0.6684, 0.1696, 0.5933], ["N", 0.8317, 0.5016, 0.5931], ["N", 0.9997, 0.8396, 0.594], ["N", 0.9992, 0.3398, 0.5925], ["Ga", 0.1659, 0.6668, 0.5515], ["Ga", 0.3343, 0.0002, 0.5521], ["Ga", 0.1665, 0.1665, 0.5525], ["Ga", 0.3333, 0.4994, 0.5517], ["Ga", 0.5006, 0.8341, 0.5524], ["Ga", 0.5, 0.333, 0.5518], ["Ga", 0.6653, 0.6667, 0.5517], ["Ga", 0.8341, 0.997, 0.5521], ["Ga", 0.6647, 0.1672, 0.551], ["Ga", 0.8331, 0.4994, 0.5516], ["Ga", 0.0005, 0.8352, 0.5519], ["Ga", 0.002, 0.3365, 0.5506], ["N", 0.0, 0.5, 0.5378], ["N", 0.1667, 0.8333, 0.5378], ["N", 0.0, 0.0, 0.5378], ["N", 0.1667, 0.3333, 0.5378], ["N", 0.3333, 0.6667, 0.5378], ["N", 0.3333, 0.1667, 0.5378], ["N", 0.5, 0.5, 0.5378], ["N", 0.6667, 0.8333, 0.5378], ["N", 0.5, 0.0, 0.5378], ["N", 0.6667, 0.3333, 0.5378], ["N", 0.8333, 0.6667, 0.5378], ["N", 0.8333, 0.1667, 0.5378], ["Ga", 0.0, 0.5, 0.4954], ["Ga", 0.1667, 0.8333, 0.4954], ["Ga", 0.0, 0.0, 0.4954], ["Ga", 0.1667, 0.3333, 0.4954], ["Ga", 0.3333, 0.6667, 0.4954], ["Ga", 0.3333, 0.1667, 0.4954], ["Ga", 0.5, 0.5, 0.4954], ["Ga", 0.6667, 0.8333, 0.4954], ["Ga", 0.5, 0.0, 0.4954], ["Ga", 0.6667, 0.3333, 0.4954], ["Ga", 0.8333, 0.6667, 0.4954], ["Ga", 0.8333, 0.1667, 0.4954], ["N", 0.1667, 0.6667, 0.4815], ["N", 0.3333, 1.0, 0.4815], ["N", 0.1667, 0.1667, 0.4815], ["N", 0.3333, 0.5, 0.4815], ["N", 0.5, 0.8333, 0.4815], ["N", 0.5, 0.3333, 0.4815], ["N", 0.6667, 0.6667, 0.4815], ["N", 0.8333, 1.0, 0.4815], ["N", 0.6667, 0.1667, 0.4815], ["N", 0.8333, 0.5, 0.4815], ["N", 0.0, 0.8333, 0.4815], ["N", 1.0, 0.3333, 0.4815], ["Ga", 0.1667, 0.6667, 0.4391], ["Ga", 0.3333, 1.0, 0.4391], ["Ga", 0.1667, 0.1667, 0.4391], ["Ga", 0.3333, 0.5, 0.4391], ["Ga", 0.5, 0.8333, 0.4391], ["Ga", 0.5, 0.3333, 0.4391], ["Ga", 0.6667, 0.6667, 0.4391], ["Ga", 0.8333, 1.0, 0.4391], ["Ga", 0.6667, 0.1667, 0.4391], ["Ga", 0.8333, 0.5, 0.4391], ["Ga", 0.0, 0.8333, 0.4391], ["Ga", 1.0, 0.3333, 0.4391], ["N", 0.0, 0.5, 0.4253], ["N", 0.1667, 0.8333, 0.4253], ["N", 0.0, 0.0, 0.4253], ["N", 0.1667, 0.3333, 0.4253], ["N", 0.3333, 0.6667, 0.4253], ["N", 0.3333, 0.1667, 0.4253], ["N", 0.5, 0.5, 0.4253], ["N", 0.6667, 0.8333, 0.4253], ["N", 0.5, 0.0, 0.4253], ["N", 0.6667, 0.3333, 0.4253], ["N", 0.8333, 0.6667, 0.4253], ["N", 0.8333, 0.1667, 0.4253], ["Ga", 0.0, 0.5, 0.3828], ["Ga", 0.1667, 0.8333, 0.3828], ["Ga", 0.0, 0.0, 0.3828], ["Ga", 0.1667, 0.3333, 0.3828], ["Ga", 0.3333, 0.6667, 0.3828], ["Ga", 0.3333, 0.1667, 0.3828], ["Ga", 0.5, 0.5, 0.3828], ["Ga", 0.6667, 0.8333, 0.3828], ["Ga", 0.5, 0.0, 0.3828], ["Ga", 0.6667, 0.3333, 0.3828], ["Ga", 0.8333, 0.6667, 0.3828], ["Ga", 0.8333, 0.1667, 0.3828], ["N", 0.1667, 0.6667, 0.369], ["N", 0.3333, 1.0, 0.369], ["N", 0.1667, 0.1667, 0.369], ["N", 0.3333, 0.5, 0.369], ["N", 0.5, 0.8333, 0.369], ["N", 0.5, 0.3333, 0.369], ["N", 0.6667, 0.6667, 0.369], ["N", 0.8333, 1.0, 0.369], ["N", 0.6667, 0.1667, 0.369], ["N", 0.8333, 0.5, 0.369], ["N", 0.0, 0.8333, 0.369], ["N", 1.0, 0.3333, 0.369], ["H", 0.3333, 1.0, 0.3469], ["H", 0.1667, 0.1667, 0.3469], ["H", 0.3333, 0.5, 0.3469], ["H", 0.5, 0.8333, 0.3469], ["H", 0.6667, 0.6667, 0.3469], ["H", 0.6667, 0.1667, 0.3469], ["H", 0.8333, 0.5, 0.3469], ["H", 0.0, 0.8333, 0.3469], ["H", 1.0, 0.3333, 0.3469], ["Ga", 0.0004, 0.4974, 0.0038], ["Ga", 0.1648, 0.8273, 0.0023], ["Ga", 0.0029, 0.9995, 0.0007], ["Ga", 0.1674, 0.3348, 0.9957], ["Ga", 0.3341, 0.6649, 0.9979], ["Ga", 0.3316, 0.1615, 0.999], ["Ga", 0.5004, 0.4998, 0.9969], ["Ga", 0.668, 0.8306, 0.9997], ["Ga", 0.5003, 0.9983, 0.002], ["Ga", 0.6674, 0.3337, 0.0068], ["Ga", 0.8314, 0.6679, 0.0018], ["Ga", 0.8356, 0.1639, 0.0001], ["N", 0.1693, 0.6642, 0.0146], ["N", 0.3317, 0.9963, 0.0145], ["N", 0.17, 0.1702, 0.013], ["N", 0.3336, 0.4988, 0.0123], ["N", 0.5008, 0.8305, 0.0142], ["N", 0.4975, 0.3296, 0.0131], ["N", 0.6648, 0.6638, 0.0146], ["N", 0.8346, 0.9982, 0.0145], ["N", 0.6704, 0.1678, 0.0144], ["N", 0.8327, 0.5008, 0.0155], ["N", 0.0003, 0.8314, 0.0153], ["N", 0.0008, 0.3303, 0.0139], ["Ga", 0.1688, 0.6672, 0.0567], ["Ga", 0.3329, 0.9999, 0.0565], ["Ga", 0.1671, 0.1683, 0.0553], ["Ga", 0.3329, 0.4997, 0.0547], ["Ga", 0.4999, 0.8316, 0.056], ["Ga", 0.4975, 0.3333, 0.0563], ["Ga", 0.6656, 0.6663, 0.0562], ["Ga", 0.8332, 0.999, 0.0563], ["Ga", 0.6677, 0.1656, 0.0571], ["Ga", 0.8342, 0.5016, 0.0577], ["Ga", 1.0, 0.8337, 0.0569], ["Ga", 0.0011, 0.3319, 0.056], ["N", 0.0, 0.5, 0.0701], ["N", 0.1667, 0.8333, 0.0701], ["N", 0.0, 0.0, 0.0701], ["N", 0.1667, 0.3333, 0.0701], ["N", 0.3333, 0.6667, 0.0701], ["N", 0.3333, 0.1667, 0.0701], ["N", 0.5, 0.5, 0.0701], ["N", 0.6667, 0.8333, 0.0701], ["N", 0.5, 0.0, 0.0701], ["N", 0.6667, 0.3333, 0.0701], ["N", 0.8333, 0.6667, 0.0701], ["N", 0.8333, 0.1667, 0.0701], ["Ga", 0.0, 0.5, 0.1125], ["Ga", 0.1667, 0.8333, 0.1125], ["Ga", 0.0, 0.0, 0.1125], ["Ga", 0.1667, 0.3333, 0.1125], ["Ga", 0.3333, 0.6667, 0.1125], ["Ga", 0.3333, 0.1667, 0.1125], ["Ga", 0.5, 0.5, 0.1125], ["Ga", 0.6667, 0.8333, 0.1125], ["Ga", 0.5, 0.0, 0.1125], ["Ga", 0.6667, 0.3333, 0.1125], ["Ga", 0.8333, 0.6667, 0.1125], ["Ga", 0.8333, 0.1667, 0.1125], ["N", 0.1667, 0.6667, 0.1264], ["N", 0.3333, 1.0, 0.1264], ["N", 0.1667, 0.1667, 0.1264], ["N", 0.3333, 0.5, 0.1264], ["N", 0.5, 0.8333, 0.1264], ["N", 0.5, 0.3333, 0.1264], ["N", 0.6667, 0.6667, 0.1264], ["N", 0.8333, 1.0, 0.1264], ["N", 0.6667, 0.1667, 0.1264], ["N", 0.8333, 0.5, 0.1264], ["N", 0.0, 0.8333, 0.1264], ["N", 1.0, 0.3333, 0.1264], ["Ga", 0.1667, 0.6667, 0.1688], ["Ga", 0.3333, 1.0, 0.1688], ["Ga", 0.1667, 0.1667, 0.1688], ["Ga", 0.3333, 0.5, 0.1688], ["Ga", 0.5, 0.8333, 0.1688], ["Ga", 0.5, 0.3333, 0.1688], ["Ga", 0.6667, 0.6667, 0.1688], ["Ga", 0.8333, 1.0, 0.1688], ["Ga", 0.6667, 0.1667, 0.1688], ["Ga", 0.8333, 0.5, 0.1688], ["Ga", 0.0, 0.8333, 0.1688], ["Ga", 1.0, 0.3333, 0.1688], ["N", 0.0, 0.5, 0.1827], ["N", 0.1667, 0.8333, 0.1827], ["N", 0.0, 0.0, 0.1827], ["N", 0.1667, 0.3333, 0.1827], ["N", 0.3333, 0.6667, 0.1827], ["N", 0.3333, 0.1667, 0.1827], ["N", 0.5, 0.5, 0.1827], ["N", 0.6667, 0.8333, 0.1827], ["N", 0.5, 0.0, 0.1827], ["N", 0.6667, 0.3333, 0.1827], ["N", 0.8333, 0.6667, 0.1827], ["N", 0.8333, 0.1667, 0.1827], ["Ga", 0.0, 0.5, 0.2251], ["Ga", 0.1667, 0.8333, 0.2251], ["Ga", 0.0, 0.0, 0.2251], ["Ga", 0.1667, 0.3333, 0.2251], ["Ga", 0.3333, 0.6667, 0.2251], ["Ga", 0.3333, 0.1667, 0.2251], ["Ga", 0.5, 0.5, 0.2251], ["Ga", 0.6667, 0.8333, 0.2251], ["Ga", 0.5, 0.0, 0.2251], ["Ga", 0.6667, 0.3333, 0.2251], ["Ga", 0.8333, 0.6667, 0.2251], ["Ga", 0.8333, 0.1667, 0.2251], ["N", 0.1667, 0.6667, 0.239], ["N", 0.3333, 1.0, 0.239], ["N", 0.1667, 0.1667, 0.239], ["N", 0.3333, 0.5, 0.239], ["N", 0.5, 0.8333, 0.239], ["N", 0.5, 0.3333, 0.239], ["N", 0.6667, 0.6667, 0.239], ["N", 0.8333, 1.0, 0.239], ["N", 0.6667, 0.1667, 0.239], ["N", 0.8333, 0.5, 0.239], ["N", 0.0, 0.8333, 0.239], ["N", 1.0, 0.3333, 0.239], ["H", 0.3333, 1.0, 0.2611], ["H", 0.1667, 0.1667, 0.2611], ["H", 0.3333, 0.5, 0.2611], ["H", 0.5, 0.8333, 0.2611], ["H", 0.6667, 0.6667, 0.2611], ["H", 0.6667, 0.1667, 0.2611], ["H", 0.8333, 0.5, 0.2611], ["H", 0.0, 0.8333, 0.2611], ["H", 1.0, 0.3333, 0.2611], ["La", 0.5156, 0.1565, 0.9201], ["Ti", 0.5572, 0.8783, 0.7361], ["O", 0.9531, 0.119, 0.7559], ["Ti", 0.1992, 0.0235, 0.6719], ["N", 0.4508, 0.9509, 0.7498], ["N", 0.0053, 0.9878, 0.9598], ["N", 0.0501, 0.4131, 0.7613], ["N", 0.046, 0.3332, 0.8214], ["Ti", 0.9808, 0.684, 0.662], ["Ti", 0.4938, 0.4847, 0.8242], ["O", 0.2007, 0.6523, 0.8106], ["O", 0.5478, 0.6656, 0.9104], ["O", 0.0674, 0.7255, 0.8572], ["N", 0.6615, 0.3255, 0.6496], ["O", 0.2077, 0.5347, 0.8837], ["O", 0.8278, 0.6693, 0.6445], ["La", 0.2459, 0.7588, 0.8903], ["O", 0.275, 0.9447, 0.6962], ["O", 0.9531, 0.8622, 0.7532], ["O", 0.7938, 0.2187, 0.775], ["La", 0.9781, 0.8938, 0.8692], ["O", 0.4723, 0.1073, 0.8057], ["N", 0.4827, 0.9099, 0.9106], ["Ti", 0.3223, 0.2625, 0.8657], ["Ti", 0.5041, 0.8486, 0.9447], ["O", 0.3736, 0.5435, 0.8092], ["O", 0.5151, 0.338, 0.7026], ["O", 0.9235, 0.0509, 0.845], ["O", 0.9424, 0.7244, 0.6966], ["N", 0.6769, 0.8311, 0.9582], ["Ti", 0.6199, 0.1642, 0.8307], ["N", 0.1169, 0.3352, 0.6469], ["Ti", 0.6299, 0.6118, 0.8753], ["O", 0.2243, 0.8949, 0.8009], ["Ti", 0.3101, 0.5787, 0.8474], ["La", 0.5809, 0.2001, 0.7516], ["O", 0.3218, 0.1217, 0.9596], ["N", 0.7697, 0.3477, 0.8251], ["O", 0.6873, 0.4209, 0.7717], ["N", 0.3979, 0.4635, 0.7463], ["O", 0.2698, 0.3958, 0.6973], ["La", 0.6392, 0.6563, 0.6787], ["N", 0.3789, 0.2926, 0.8212], ["O", 0.1579, 0.2565, 0.8794], ["O", 0.1588, 0.3516, 0.9566], ["O", 0.6883, 0.0155, 0.7118], ["Ti", 0.9146, 0.2577, 0.7411], ["N", 0.5206, 0.5029, 0.9571], ["La", 0.8676, 0.5826, 0.7394], ["O", 0.3227, 0.6573, 0.758], ["Ti", 0.2854, 0.0911, 0.815], ["O", 0.8954, 0.2669, 0.8791], ["O", 0.6962, 0.6503, 0.7299], ["O", 0.5932, 0.163, 0.8692], ["O", 0.9819, 0.5071, 0.9646], ["Ti", 0.9181, 0.363, 0.7999], ["O", 0.0375, 0.0288, 0.6528], ["O", 0.5203, 0.006, 0.9632], ["Ti", 0.1562, 0.979, 0.9447], ["Ti", 0.8478, 0.9919, 0.945], ["Ti", 0.0078, 0.2332, 0.8559], ["O", 0.1311, 0.8071, 0.9616], ["O", 0.6617, 0.8236, 0.65], ["Ti", 0.0708, 0.739, 0.8181], ["Ti", 0.5786, 0.6333, 0.7592], ["O", 0.6436, 0.6016, 0.7942], ["O", 0.1928, 0.593, 0.6995], ["N", 0.4279, 0.498, 0.8621], ["N", 0.9976, 0.5241, 0.6504], ["N", 0.1726, 0.1184, 0.7045], ["O", 0.2332, 0.0632, 0.8529], ["O", 0.1058, 0.706, 0.7476], ["O", 0.1439, 0.9228, 0.9088], ["O", 0.5003, 0.4757, 0.6467], ["La", 0.9669, 0.3413, 0.9267], ["O", 0.8539, 0.9913, 0.9073], ["La", 0.2068, 0.3185, 0.7849], ["Ti", 0.1143, 0.2324, 0.6806], ["O", 0.9505, 0.8097, 0.82], ["La", 0.7643, 0.2053, 0.6766], ["La", 0.4338, 0.8504, 0.8], ["O", 0.3437, 0.6914, 0.9581], ["Ti", 0.3239, 0.5654, 0.7231], ["N", 0.4176, 0.2877, 0.8983], ["La", 0.8711, 0.9417, 0.7949], ["Ti", 0.9736, 0.642, 0.945], ["Ti", 0.7564, 0.5023, 0.8069], ["La", 0.6499, 0.94, 0.8727], ["O", 0.1428, 0.0861, 0.7943], ["N", 0.674, 0.5185, 0.8456], ["N", 0.4078, 0.763, 0.853], ["Ti", 0.1472, 0.6044, 0.7717], ["O", 0.7948, 0.3199, 0.721], ["O", 0.7499, 0.6111, 0.9052], ["N", 0.34, 0.159, 0.649], ["O", 0.6532, 0.0207, 0.8254], ["O", 0.1446, 0.8367, 0.6469], ["Ti", 0.6588, 0.6498, 0.9389], ["La", 0.3952, 0.8436, 0.6781], ["Ti", 0.5045, 0.3184, 0.6623], ["O", 0.744, 0.3209, 0.9234], ["O", 0.3053, 0.6512, 0.6452], ["La", 0.7944, 0.4325, 0.8771], ["O", 0.8284, 0.6593, 0.9615], ["N", 0.946, 0.568, 0.795], ["Ti", 0.3534, 0.3035, 0.7219], ["N", 0.9658, 0.216, 0.7009], ["O", 0.547, 0.017, 0.6484], ["N", 0.4838, 0.7149, 0.7093], ["O", 0.3587, 0.1964, 0.7516], ["O", 0.002, 0.5883, 0.9112], ["La", 0.199, 0.9485, 0.7457], ["Ti", 0.1506, 0.5078, 0.664], ["La", 0.336, 0.4454, 0.9184], ["O", 0.7257, 0.7841, 0.8606], ["O", 0.8462, 0.1489, 0.9603], ["N", 0.6327, 0.8253, 0.767], ["La", 0.894, 0.9613, 0.7182]]}, "definitions": "The barrier for holes is the channel's valence edge less the insulator's, and that for electrons is the insulator's conduction edge less the channel's. By our own rule, the glass's valence edge passes over one filled level for every 20 anions, which in oxides usually puts it 0.2 to 0.7 eV under the highest, and with nitrogen can put it further. Its conduction edge passes over up to as many empty levels that are spread over fewer than ten atoms.", "run_times": ["r²SCAN and HSE06 on the channel's crystal (4 atoms): 11 s on 16 vCPUs (Intel Xeon).", "melt, quench and vibrations of the glass with PET-MAD, 6 runs (103 atoms): 1,806 to 2,824 s each on 4 vCPUs (AMD EPYC).", "r²SCAN relaxation of the glass in the DFT code, 6 runs (103 atoms): 212 to 596 s each on 16 vCPUs (AMD EPYC, Intel Xeon).", "levels of the glass in the DFT code, once with HSE06 and twice with dielectric-dependent PBE0, 6 runs (103 atoms): 296 to 743 s each on 16 vCPUs (AMD EPYC, Intel Xeon).", "melt and quench of the insulator on the channel with PET-MAD, 10 runs (286 atoms): 671 to 1,709 s each on 16 vCPUs (AMD EPYC, Intel Xeon).", "r²SCAN relaxation of the stack in the DFT code, 10 runs (376 atoms): 395 to 1,137 s each on 16 vCPUs (AMD EPYC, Intel Xeon)."]}